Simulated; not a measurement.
{"formula": "Pd2Cu3Zn4", "space_group": "C2/m", "property": "orbital make-up of the electronic states", "method": {"name": "r²SCAN, with Löwdin's projections of the states", "program": "our DFT code", "known_error": "In our tests on 61 crystals, our DFT code and VASP agreed within 0.05 eV on a centre and 1 point on a share nine times in ten, but another choice of orbitals often changes a share by 10 to 60% of itself, and typically moves a centre by 0.1 eV, or by 0.3 for an early metal's d and 0.7 for a metal's p."}, "notes": ["Our DFT code projects the states on free atoms' orbitals, made orthogonal by Löwdin's method, and our own script averages over energy, so counts and shares are approximate.", "A shell's centre is the mean energy of the middle 80% of its filled states, over all its element's atoms, and its marks are the means around their 10% and 90% points. Its count includes its share of the bonds, so a formally empty shell has one too.", "In our tests against measurement (in arXiv:1505.05245 and arXiv:2007.11150), r²SCAN put the d states of Zn and Cd 1.6 to 3.2 eV too high.", "Energies are from the Fermi level, and states are counted down to −12 eV, or −17 for Zn 3d. A shell may have gaps between its marks, so its centre is a mean and needn't be a level. Weight in a distant band can pull a mark far out, and the centre too.", "Densities of states are of both spins, and are converged to about 5%, except beside narrow peaks and in dips. Those at the Fermi level are averaged over about 0.1 eV, so beside a steep edge they take in its tail."], "caution": "Some of these results are doubtful; see the notes after them.", "structure": {"cell": {"a": 8.05, "b": 3.827, "c": 7.907, "beta": 104.58}, "sites": [["Pd", "4i", 0.3322, 0, 0.7813], ["Cu", "2a", 0, 0, 0], ["Cu", "4i", 0.3367, 0, 0.4419], ["Zn", "4i", 0.0098, 0, 0.341], ["Zn", "4i", 0.3357, 0, 0.1132]], "relaxed_in": "r²SCAN", "starting_structure": "a calculated one from the Alexandria database"}, "values": {"filled_shells": {"Pd 4d": {"electrons_per_atom": 9.6, "centre_eV": -3.46, "lower_mark_eV": -5.6, "upper_mark_eV": -1.9}, "Cu 3d": {"electrons_per_atom": 9.8, "centre_eV": -3.1, "lower_mark_eV": -4.4, "upper_mark_eV": -2.1}, "Zn 3d": {"electrons_per_atom": 10.0, "centre_eV": -7.65, "lower_mark_eV": -8.1, "upper_mark_eV": -6.9}}, "states_at_the_fermi_level_per_eV_per_atom": 0.25, "mean_states_per_eV_per_atom_in_ranges_from_the_fermi_level": {"−1.5 to 0 eV": 0.32, "−0.3 to 0 eV": 0.25, "0 to 0.3 eV": 0.25, "0 to 1.5 eV": 0.26}, "shares_at_the_fermi_level_percent": {"Pd 4d": 13, "Cu 3d": 9, "Zn 3d": 1, "the rest": 76}, "states_at_the_fermi_level_per_eV_per_atom_of_its_element": {"Pd 4d": 0.15, "Cu 3d": 0.072, "Zn 3d": 0.007}}, "ground_state": {"method": "r²SCAN", "program": "our DFT code", "energy_above_hull_meV_per_atom": 26, "magnetic_order": "none"}, "notes_on_the_results": {"notes": ["Within 1.5 eV of the Fermi level the density of states, per eV and atom and averaged over about 0.1 eV, is highest (0.44) at −1.20 eV. Within 1.5 eV of the Fermi level it is lowest (0.23) at the upper end of that range.", "The rest of the states lies in shells that aren't named, such as most elements' outer s, or in no orbital, as between the atoms. At the Fermi level it is so large that the named shells are a poor description. Most metals' empty p shells aren't projected on, so their neighbours' counts and shares take in part of that weight."]}, "run_times": {"this_property": ["Our DFT code, r²SCAN single point with density of states (9 atoms, 500 k-points, 3,249-point k-mesh for the density of states): 34 s on 16 vCPUs (AMD EPYC)."]}}